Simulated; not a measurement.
{"material": "amorphous Co₇₄B₁₉P₇", "nominal_atomic_percent": {"B": 19.0, "Co": 74.0, "P": 7.0}, "how_its_cells_were_made": "The learned potential PET-OMat-S 1.0 cooled 4 melts of about 100 atoms (starting temperature 2400 to 2500 K) at 67 to 69 K/ps, with its pressure corrected to DFT's, to 45% of their starting temperature, and then to 300 K in a few ps. VASP, in r²SCAN at one k-point, with collinear spin from a ferromagnetic start, then relaxed each glass's atoms and volume at 0 K. So fast a quench leaves more disorder than a real glass has, and the composition may really crystallise or unmix.", "cell": "Number 2 of 4. One cell's values scatter about the glass's.", "atoms_in_the_cell": {"B": 19, "Co": 74, "P": 7}, "structure": {"method": "A learned potential's quench, relaxed in r²SCAN by VASP.", "cubic_cell_side_angstrom": 9.949, "positions_angstrom": {"B": [[2.35, 2.26, 6.82], [4.02, 2.59, 5.79], [9.73, 7.77, 9.91], [6.92, 1.35, 4.94], [3.04, 7.65, 1.83], [8.62, 4.42, 7.57], [6.77, 9.47, 2.13], [0.1, 7.5, 6.77], [9.59, 2.34, 5.83], [5.37, 5.91, 7.76], [6.91, 7.18, 1.12], [5.01, 1.21, 5.1], [4.57, 1.6, 1.76], [0.71, 6.04, 0.02], [0.25, 0.83, 8.82], [1.49, 3.1, 0.47], [3.03, 3.13, 9.56], [7.96, 5.1, 9.05], [4.17, 7.37, 3.33]], "Co": [[4.11, 9.07, 4.39], [3.92, 2.37, 7.94], [9.7, 2.1, 0.47], [1.43, 2.4, 8.57], [7.21, 9.83, 7.95], [3.53, 6.73, 7.84], [0.78, 4.64, 1.61], [8.39, 0.17, 9.84], [9.68, 1.24, 4.19], [7.39, 5.12, 4.44], [1.26, 1.66, 2.31], [9.71, 4.1, 9.32], [6.26, 5.91, 9.57], [4.82, 0.18, 8.41], [5.54, 3.26, 2.44], [5.79, 0.85, 3.36], [8.36, 0.63, 6.1], [5.83, 3.06, 4.65], [6.14, 8.88, 0.24], [9.8, 8.75, 5.24], [6.63, 3.75, 8.25], [5.77, 7.87, 7.95], [0.81, 0.87, 6.69], [7.22, 5.86, 7.2], [0.48, 3.89, 6.81], [1.02, 7.33, 1.6], [8.72, 6.01, 0.75], [3.12, 3.43, 1.6], [4.27, 4.63, 8.76], [5.29, 4.55, 6.25], [4.61, 9.41, 1.95], [3.53, 1.66, 3.58], [6.01, 1.84, 6.83], [8.46, 8.35, 1.59], [2.85, 6.07, 0.43], [4.87, 6.97, 1.45], [6.07, 9.5, 5.8], [9.77, 8.98, 8.05], [9.66, 3.81, 4.23], [5.87, 7.01, 5.53], [7.77, 2.45, 3.17], [7.46, 3.62, 0.66], [9.56, 6.45, 3.38], [6.27, 7.82, 3.17], [1.61, 7.6, 8.9], [1.91, 7.68, 3.89], [7.98, 8.01, 6.67], [3.04, 1.1, 0.44], [5.19, 5.58, 3.78], [1.94, 8.5, 6.47], [2.95, 4.29, 6.61], [9.27, 5.84, 5.79], [3.49, 6.58, 5.28], [6.69, 5.46, 2.06], [3.66, 8.51, 9.84], [0.75, 9.57, 0.47], [1.47, 5.36, 4.68], [1.82, 0.1, 4.5], [3.65, 4.03, 4.34], [2.92, 5.78, 2.77], [7.85, 9.63, 3.86], [1.85, 4.89, 8.69], [2.27, 0.02, 8.4], [6.6, 1.3, 1.24], [5.01, 2.73, 0.1], [7.87, 3.39, 5.98], [0.22, 9.12, 2.97], [3.46, 0.65, 6.22], [1.66, 2.48, 5.03], [8.81, 2.18, 8.01], [9.51, 6.28, 8.26], [1.55, 6.16, 6.75], [7.84, 7.72, 9.12], [2.39, 9.52, 2.28]], "P": [[8.59, 4.48, 2.45], [4.81, 4.82, 1.0], [7.96, 7.48, 4.52], [1.81, 3.69, 3.27], [8.89, 0.78, 2.06], [4.14, 8.53, 6.66], [6.72, 1.72, 9.07]]}}, "density": {"method": "The volume that VASP's r²SCAN gave after the learned potential's quench.", "known_error": "Against 31 measured amorphous metals it was 3% high on average, and its root-mean-square error in a change was 9%.", "g_per_cm3": 8.07}}